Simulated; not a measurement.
{"series": "CHCHCHCCH* → CHCHCHC* + CH*, on the clean faces of conductors", "what_changes": "the face", "about": "These values are gathered from the members' own records, and the series may have further members that aren't given here. A pair of members is compared in the methods that have both. The methods disagree on it if two put it in opposite orders, each by more than any stated margin, and it's otherwise too close to tell if one is within that margin. Signs are counted likewise. A percentage is null where the mean size is within the margin. Agreement between methods doesn't show that they're right.", "quantities": [{"quantity": "the reaction's energy, in eV", "methods_and_checks": ["Plane-wave PAW DFT. rev-vdW-DF2 made the structures and vibrations, from starts that learned potentials proposed, and r²SCAN+rVV10, optB88-vdW and RPBE are single points on those structures. optB88-vdW is close kin to rev-vdW-DF2, so their agreement shows little, and RPBE has no dispersion, so it binds large fragments too weakly. A star marks what is adsorbed. Each fragment is alone in its cell on a clean face, where a film that grows is crowded and rough. Energies are electronic, with no zero-point energy unless they say so. Against 9 binding energies of H, O and small molecules on Ru, Rh and Ir, derived from measurements, the mean absolute error was 0.33 eV (29% of the mean size) in rev-vdW-DF2, 0.49 (43%) in r²SCAN+rVV10, 0.33 (29%) in optB88-vdW and 0.29 (25%) in RPBE. In rev-vdW-DF2, all of them were too strong. RPBE's error is mostly that of NH₃ and two alkanes, which it binds too weakly or not at all. In rev-vdW-DF2, 7 differences between them of over 0.2 eV (0.61 on average) were 25% off, and 100% had the right sign. So rev-vdW-DF2 missed our pass mark (0.2 eV and 25%, with differences under 50% off and 85% right in sign). Trends between faces are barely tested. No measured case had a halogen, a precursor or a large ligand, or was on Mo or a compound."], "members": [{"member": "CoSi(100)", "rev-vdW-DF2": -0.15, "r²SCAN+rVV10": -0.32, "optB88-vdW": -0.19, "RPBE": -0.05}, {"member": "CoSi₂(111)", "rev-vdW-DF2": 1.52, "r²SCAN+rVV10": 1.46, "optB88-vdW": 1.55, "RPBE": 1.55}, {"member": "NiSi(010)", "note": "CHCHCHC* moves an atom of the slab by 1.03 Å, so it doesn't simply lie on the face as that was cut.", "rev-vdW-DF2": -0.44, "r²SCAN+rVV10": -0.55, "optB88-vdW": -0.45, "RPBE": -0.29}], "agreement": {"margin": 0.05, "all methods but RPBE": {"on_each_member's_sign": {"agree": 3, "disagree": 0}, "on_each_pair's_order": {"agree": 3, "disagree": 0}}, "all methods": {"on_each_member's_sign": {"agree": 2, "disagree": 0, "too_close_to_tell": 1}, "on_each_pair's_order": {"agree": 3, "disagree": 0}}, "r²SCAN+rVV10 against rev-vdW-DF2": {"on_each_member's_sign": {"agree": 3, "disagree": 0}, "on_each_pair's_order": {"agree": 3, "disagree": 0}, "mean_difference": -0.113, "mean_absolute_difference_as_percent_of_the_mean_size": 16.1, "mean_absolute_difference_in_changes_between_members_as_percent_of_their_mean_size": 5.6}, "optB88-vdW against rev-vdW-DF2": {"on_each_member's_sign": {"agree": 3, "disagree": 0}, "on_each_pair's_order": {"agree": 3, "disagree": 0}, "mean_difference": -0.00667, "mean_absolute_difference_as_percent_of_the_mean_size": 3.8, "mean_absolute_difference_in_changes_between_members_as_percent_of_their_mean_size": 3.6}, "RPBE against rev-vdW-DF2": {"on_each_member's_sign": {"agree": 2, "disagree": 0, "too_close_to_tell": 1}, "on_each_pair's_order": {"agree": 3, "disagree": 0}, "mean_difference": 0.0933, "mean_absolute_difference_as_percent_of_the_mean_size": 13.3, "mean_absolute_difference_in_changes_between_members_as_percent_of_their_mean_size": 6.1}}}, {"quantity": "the barrier, as the rise from the reactants to the highest of them, the top and the products, in eV", "methods_and_checks": ["Plane-wave PAW DFT. rev-vdW-DF2 made the structures and vibrations, from starts that learned potentials proposed, and r²SCAN+rVV10, optB88-vdW and RPBE are single points on those structures. optB88-vdW is close kin to rev-vdW-DF2, so their agreement shows little, and RPBE has no dispersion, so it binds large fragments too weakly. A star marks what is adsorbed. Each fragment is alone in its cell on a clean face, where a film that grows is crowded and rough. Energies are electronic, with no zero-point energy unless they say so. Against 15 barriers of small molecules on Ru, Rh, Ir and NiAl, derived from measurements (three are those of functionals that match molecular beams, one of them RPBE), the mean absolute error was 0.41 eV (46% of the mean size) in rev-vdW-DF2, 0.50 (55%) in r²SCAN+rVV10, 0.35 (39%) in optB88-vdW and 0.16 (18%) in RPBE. On average rev-vdW-DF2 put the 7 from the gas 0.56 eV (77%) too low, the 5 splittings on the surface 0.29 eV (31%) too low and the 3 recombinations 0.28 eV (22%) too high. In rev-vdW-DF2, 29 differences between them of over 0.2 eV (0.87 on average) were 58% off, and 86% had the right sign. So rev-vdW-DF2 missed our pass mark (0.2 eV and 25%, with differences under 50% off and 85% right in sign). RPBE met it. Trends between faces are barely tested. No measured case had a halogen, a precursor or a large ligand, or was on Mo or a silicide."], "members": [{"member": "CoSi(100)", "rev-vdW-DF2": 1.29, "r²SCAN+rVV10": 1.37, "optB88-vdW": 1.28, "RPBE": 1.2}, {"member": "CoSi₂(111)", "note": "The top moves an atom of the slab by 1.0 Å, so it doesn't simply lie on the face as that was cut.", "rev-vdW-DF2": 2.08, "r²SCAN+rVV10": 2.32, "optB88-vdW": 2.03, "RPBE": 2.15}, {"member": "NiSi(010)", "note": "CHCHCHC* moves an atom of the slab by 1.03 Å, so it doesn't simply lie on the face as that was cut. The top moves an atom of the slab by 0.97 Å, so it doesn't simply lie on the face as that was cut.", "rev-vdW-DF2": 1.32, "r²SCAN+rVV10": 1.47, "optB88-vdW": 1.41, "RPBE": 1.47}], "agreement": {"margin": 0.05, "all methods but RPBE": {"on_each_member's_sign": {"agree": 3, "disagree": 0}, "on_each_pair's_order": {"agree": 2, "disagree": 0, "too_close_to_tell": 1}}, "all methods": {"on_each_member's_sign": {"agree": 3, "disagree": 0}, "on_each_pair's_order": {"agree": 2, "disagree": 0, "too_close_to_tell": 1}}, "r²SCAN+rVV10 against rev-vdW-DF2": {"on_each_member's_sign": {"agree": 3, "disagree": 0}, "on_each_pair's_order": {"agree": 2, "disagree": 0, "too_close_to_tell": 1}, "mean_difference": 0.157, "mean_absolute_difference_as_percent_of_the_mean_size": 10.0, "mean_absolute_difference_in_changes_between_members_as_percent_of_their_mean_size": 20.3}, "optB88-vdW against rev-vdW-DF2": {"on_each_member's_sign": {"agree": 3, "disagree": 0}, "on_each_pair's_order": {"agree": 2, "disagree": 0, "too_close_to_tell": 1}, "mean_difference": 0.01, "mean_absolute_difference_as_percent_of_the_mean_size": 3.2, "mean_absolute_difference_in_changes_between_members_as_percent_of_their_mean_size": 17.7}, "RPBE against rev-vdW-DF2": {"on_each_member's_sign": {"agree": 3, "disagree": 0}, "on_each_pair's_order": {"agree": 2, "disagree": 0, "too_close_to_tell": 1}, "mean_difference": 0.0433, "mean_absolute_difference_as_percent_of_the_mean_size": 6.6, "mean_absolute_difference_in_changes_between_members_as_percent_of_their_mean_size": 30.4}}}]}